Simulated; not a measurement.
{"material": "amorphous Cu₅₈Zr₄₂", "nominal_atomic_percent": {"Cu": 58.0, "Zr": 42.0}, "how_its_cells_were_made": "The learned potential PET-MAD-S 1.6 cooled 6 melts of about 100 atoms (starting temperature 1600 to 2000 K) at 13 to 16 K/ps, with its pressure corrected to DFT's, to 45% of their starting temperature, and then to 300 K in a few ps. VASP, in r²SCAN at one k-point, without spin, then relaxed each glass's atoms and volume at 0 K. So fast a quench leaves more disorder than a real glass has, and the composition may really crystallise or unmix.", "cell": "Number 2 of 6. One cell's values scatter about the glass's.", "atoms_in_the_cell": {"Cu": 58, "Zr": 42}, "structure": {"method": "A learned potential's quench, relaxed in r²SCAN by VASP.", "cubic_cell_side_angstrom": 11.828, "positions_angstrom": {"Cu": [[9.47, 8.53, 6.35], [6.56, 5.01, 6.53], [7.33, 9.07, 5.68], [11.18, 8.65, 4.68], [1.62, 6.4, 5.91], [9.15, 2.69, 1.95], [9.04, 8.44, 9.94], [2.72, 9.56, 8.88], [10.36, 0.91, 9.48], [8.48, 0.92, 5.94], [2.22, 3.38, 6.52], [4.07, 2.74, 7.97], [7.01, 11.23, 3.11], [8.19, 6.41, 5.46], [8.75, 1.99, 8.09], [2.62, 0.77, 0.49], [10.22, 1.44, 4.16], [1.74, 8.5, 1.16], [9.19, 7.99, 0.48], [4.73, 2.23, 0.58], [7.17, 6.6, 1.73], [0.07, 4.12, 5.8], [4.95, 0.08, 11.22], [3.32, 10.53, 4.38], [0.89, 8.7, 6.64], [9.89, 1.44, 0.01], [3.84, 9.14, 2.35], [2.0, 1.38, 8.09], [7.95, 0.67, 10.06], [9.47, 0.13, 2.2], [4.53, 3.17, 2.87], [0.92, 4.58, 8.17], [11.56, 6.12, 4.05], [5.76, 7.31, 6.06], [6.03, 9.54, 7.7], [1.98, 11.0, 6.76], [3.41, 1.95, 10.3], [10.87, 8.44, 8.41], [0.84, 2.09, 4.69], [0.85, 10.69, 11.76], [8.25, 9.73, 1.75], [5.87, 10.12, 1.12], [2.68, 6.78, 11.33], [5.0, 5.39, 11.41], [11.35, 3.48, 0.4], [3.9, 6.88, 4.5], [6.9, 0.11, 7.97], [5.55, 7.86, 0.28], [8.57, 4.77, 3.26], [2.34, 1.7, 2.85], [5.87, 4.95, 8.9], [11.12, 10.41, 6.51], [4.62, 3.48, 5.37], [8.26, 4.62, 8.2], [10.53, 3.66, 8.07], [2.39, 11.69, 10.17], [2.0, 10.8, 2.16], [0.79, 5.16, 10.77]], "Zr": [[7.09, 2.11, 3.76], [0.6, 2.39, 10.14], [1.62, 7.1, 8.71], [7.48, 6.25, 10.79], [9.14, 3.73, 5.67], [9.18, 10.58, 4.48], [3.95, 6.34, 1.85], [6.05, 5.29, 3.97], [2.35, 4.59, 3.89], [8.92, 3.38, 10.46], [0.56, 11.25, 4.37], [5.87, 11.27, 5.52], [7.63, 7.29, 7.93], [9.21, 7.44, 3.34], [3.64, 8.83, 6.44], [6.09, 8.52, 3.45], [6.46, 2.42, 6.92], [10.84, 6.36, 6.62], [4.71, 7.51, 9.32], [2.38, 3.55, 0.91], [6.72, 3.91, 1.17], [11.32, 1.34, 6.83], [9.7, 5.42, 0.86], [0.11, 0.95, 1.52], [3.19, 4.53, 9.79], [3.31, 1.2, 5.42], [9.05, 10.61, 8.13], [4.35, 11.73, 8.41], [11.11, 9.6, 2.02], [4.49, 0.2, 2.44], [10.41, 5.9, 9.63], [3.53, 9.63, 11.47], [6.0, 2.57, 10.07], [0.79, 6.08, 1.47], [3.92, 5.53, 6.96], [9.73, 10.7, 11.27], [7.28, 0.7, 0.79], [6.71, 9.91, 10.32], [11.66, 8.22, 11.1], [11.38, 3.69, 3.08], [0.36, 10.79, 8.96], [1.73, 8.16, 3.78]]}}, "density": {"method": "The volume that VASP's r²SCAN gave after the learned potential's quench.", "known_error": "Against 31 measured amorphous metals it was 3% high on average, and its root-mean-square error in a change was 9%.", "g_per_cm3": 7.54}, "resistivity": {"method": "Calculated by the Kubo–Greenwood formula, in r²SCAN without spin, by our plane-wave PAW DFT code, at 500 eV on a shifted 3×3×3 mesh. The formula's delta function is broadened to a half-width of 0.1 eV at 1/e of its height. The conductivity is averaged over the axes. The structure is VASP's relaxed one, with no thermal motion, so the temperature enters only by the Fermi function. Spin–orbit coupling, localisation beyond the cell, and a real sample's impurities, voids and surfaces are left out.", "known_error": "It narrowly missed our bar on 93 measured amorphous metals with under 40% of Mn, Fe and Co. It was about 10% low on average, and the root-mean-square error of the logarithm was 26% (32% among films), against 53% for one constant. By a split made afterwards, the 71 that are based on transition metals give 21% against 28%, with 83% of clearly different pairs in the right order, where our bar is 85%. All ten that measure over 300 µΩ cm came out at 0.4 to 0.7 of that. Only one of the 93 held nitrogen, and none was a boride or phosphide of an early transition metal.", "at_300_k_microohm_cm": 188.0, "at_other_broadenings_microohm_cm": {"0.05 eV": 190.0, "0.2 eV": 176.0, "0.4 eV": 165.0}, "notes_on_the_results": {"cautions": ["Among the checked alloys that were calculated at 100 to 200 µΩ cm, one constant did as well as this method (22%), so a small difference from another such alloy may not be real."]}}, "density_of_states": {"method": "Our sums over the same levels, in r²SCAN without spin, by our plane-wave PAW DFT code, each broadened by exp(−x²/s²) with s = 0.15 eV, and counting both spins.", "known_error": "It wasn't checked against measurements. A measured Sommerfeld coefficient is larger than the bare one, by the electrons' coupling to vibrations and spins.", "at_the_fermi_level_per_ev_and_atom": 0.77}, "run_times": ["r²SCAN ground state and Kubo–Greenwood sums in our DFT code (100 atoms): 383 s on 16 vCPUs (AMD EPYC)."]}